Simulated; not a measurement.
{"formula": "Mn5Si3", "space_group": "P6_3/mcm", "property": "plasma frequency and Fermi velocity", "method": {"name": "r²SCAN", "program": "The DFT code and BoltzTraP2 26.3.1", "known_error": "In our tests on 28 metals, its plasma frequencies missed the measured ones by 13% in the median and were mostly too high, most of all in the magnets Fe and FeSn, at 1.7 and 2.6 times the measured."}, "notes": ["BoltzTraP2 interpolated the bands from 560 irreducible k-points. The sums over the Fermi surface are at 300 K, without spin–orbit coupling. The plasma frequency is Drude's, unscreened. All electrons are taken to have one mean free path λ, which isn't calculated. Correlations that make electrons heavier are left out.", "These are the figures of the magnetic order that is given, and can change much with that order.", "The remaining notes are on the crystal's structure and ground state.", "r²SCAN can give a metal moments that are too large, or that the real one lacks, and can choose the wrong order.", "r²SCAN's large moments on Mn made several metals' volumes over 5% too large in our tests."], "values": {"plasma_frequency_eV": 3.26, "rms_fermi_velocity_1e5_m_per_s": 3.87, "resistivity_times_mean_free_path_1e-16_ohm_m2": 19.8, "lowest_plasma_frequency_eV": 3.01, "highest_plasma_frequency_eV": 3.71, "resistivity_times_mean_free_path_along_best_axis_1e-16_ohm_m2": 14.9, "resistivity_times_mean_free_path_along_worst_axis_1e-16_ohm_m2": 23.6, "spin_polarisation_of_current_percent": 56}, "structure": {"cell": {"a": 6.961, "c": 4.822}, "sites": [["Mn", "4d", "1/3", "2/3", 0], ["Mn", "6g", 0.2428, 0, 0.25], ["Si", "6g", 0.5999, 0, 0.25]], "relaxed_in": "r²SCAN", "starting_structure": "a measured one from the Crystallography Open Database"}, "ground_state": {"method": "r²SCAN", "program": "dft", "energy_above_hull_meV_per_atom": 0, "magnetic_order": "ferromagnetic"}, "notes_on_the_results": {"notes": ["The plasma frequency is 3.01 eV in the ab plane and 3.71 along c, with a root mean square of 3.26.", "The resistivity times λ is 23.6 × 10⁻¹⁶ Ω m² in the ab plane and 14.9 along c, with a harmonic mean of 19.8.", "The mean plasma frequency is 2.88 eV for the majority spin and 1.53 eV for the minority spin, which add in squares. In these sums the two spins have 0.17 and 0.18 states per eV and atom, with root-mean-square velocities of 4.94 and 2.51 × 10⁵ m/s. With one relaxation time, the current's spin polarisation is 56%, in favour of the majority spin."]}, "run_times": {"this_property": ["r²SCAN single point with band energies, 8 runs (16 atoms, 490 k-points, spin-polarised): from 45 s (bands at 320 k-points) to 92 s (bands at 280 k-points) on 16 vCPUs, summing to 9.5 min.", "BoltzTraP2, band interpolation and Boltzmann transport, 4 runs (16 atoms, 14 bands): from 5 s (48 irreducible k-points) to 7 s (560 irreducible k-points) on 4 vCPUs (AMD EPYC), summing to 23 s.", "Together these used 2.6 vCPU-hours."]}}